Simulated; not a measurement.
{"formula": "BaEu2PtO5", "space_group": "P-4b2", "property": "magnetic ordering temperature, exchange couplings and magnons", "method": {"name": "r²SCAN+U (U = 5.4 eV on Eu) linear response, with a classical Monte Carlo", "program": "The DFT code and UppASD 6.0.2", "known_error": "Our tests had too few crystals with such spins to give its error."}, "notes": ["These values belong to the calculated collinear order, which may well not be the real one, and another order would have others.", "The spins are turned slightly, with all the electrons free to relax, and the energy is mapped on E = −Σ J e·e over pairs of unit vectors, so a positive J favours parallel spins.", "The response is on a k-mesh of 108 points, with 192 empty bands and a smearing of 0.05 eV.", "The Curie–Weiss temperature is much rougher than an ordering temperature, and can have the wrong sign where couplings compete.", "The values leave out spin–orbit coupling.", "The remaining notes are on the crystal's structure and ground state.", "r²SCAN can make the volume of a compound of divalent Eu 5% too small. It also binds trivalent Eu too weakly, by about 0.6 eV for each Eu atom beyond its usual error, in our test against measurement.", "r²SCAN can choose the wrong magnetic order in a metal."], "caution": "Some of these results are doubtful; see the notes after them.", "values": {"curie_temperature_K": null}, "structure": {"cell": {"a": 6.7, "c": 5.905}, "sites": [["Ba", "2a", 0, 0, 0], ["Eu", "4h", 0.1767, 0.6767, 0.5], ["Pt", "2c", 0, 0.5, 0], ["O", "2b", 0, 0, 0.5], ["O", "8i", 0.1392, 0.3571, 0.2495]], "relaxed_in": "r²SCAN", "starting_structure": "a measured one from the Crystallography Open Database"}, "ground_state": {"method": "r²SCAN", "program": "dft", "energy_above_hull_meV_per_atom": 0, "magnetic_order": "ferromagnetic"}, "notes_on_the_results": {"notes": ["None of the figures below is given as a value, since its Eu has the moment of the trivalent ion, whose real orbital moment cancels its spin, so that the real crystal may lack the model's spins on Eu.", "In this calculation it is an insulator. That is judged on a k-mesh, between whose points so narrow a gap may close. Its spins are Eu 6.00 μB, with what they induce around them.", "The chief couplings in meV, each with the first atom's number of such neighbours: Eu–Eu +0.73 (1 at 3.35 Å), +0.28 (4 at 3.49 Å), −0.61 (2 at 4.94 Å), −0.01 (2 at 5.90 Å), +0.02 (8 at 6.86 Å), −0.06 (2 at 8.51 Å).", "All of one atom's couplings add up to: Eu +0.76 meV. The model fades them out between 7 and 14 Å, and each sum is of the faded ones, though the chief couplings are given whole.", "Cooled in UppASD, the model ends in a spiral or canted state, 0.65 meV per spin below this order. That gain is 63.2% of the cooled state's energy. In that state the Eu–Eu pairs at 3.49 Å that are parallel in this order have a mean cosine of 0.00, and the Eu–Eu pairs at 4.94 Å that are parallel in this order have a mean cosine of −1.00.", "In a classical Monte Carlo (UppASD) the cooled state orders at 4.2 K, against 8.0 K in mean field. That state isn't the collinear order that was calculated. Couplings from small turns may not hold so far from the calculated order, so they suggest only that turning some spins would lower it. The Curie–Weiss temperature is +3.0 K.", "In our tests this response put near neighbours' couplings up to about 4 meV too far in favour of the order that it started from. With couplings as weak as these, that can decide whether the order is stable, and raise its temperature and its magnons' energies and speeds.", "The remaining notes are on the crystal's structure and ground state.", "The crystal's structure is within 0.1 Å of space group P4/mbm.", "Its Eu has a moment of about 6 μB, which marks it as trivalent, or nearly so. The real trivalent ion has no moment in its ground state, since its orbital moment, which is left out here, cancels its spin. r²SCAN also puts its one empty majority-spin 4f level at or just above the Fermi level, which closes any real gap or makes it far too narrow.", "r²SCAN puts europium's filled 4f states too high, which often closes a gap, and then makes its magnetic order unreliable. In that functional the crystal's electrons nearly fill whole bands, so the real one may well be a semiconductor."]}, "run_times": {"this_property": ["r²SCAN+U single point (18 atoms, 54 k-points, spin-polarised, light settings): 32 s on 4 vCPUs (AMD EPYC).", "r²SCAN+U single point with exchange couplings (18 atoms, 108 k-points, spin-polarised): 7.3 min on 16 vCPUs (AMD EPYC).", "UppASD, classical Heisenberg Monte Carlo temperature scan with the model's ground state (4 spins and 354 couplings per cell, supercells of some thousands of spins): 26 s on 16 vCPUs (Intel Xeon).", "Together these used 2.1 vCPU-hours."]}}